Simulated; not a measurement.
{"formula": "Ti5CrRh4", "space_group": "P4/mmm", "property": "Bader charges", "method": {"name": "r²SCAN, with Bader's analysis of the density", "program": "our DFT code", "known_error": "In our tests on over 100 crystals, our DFT code's and VASP's mean charges of an element differed by 0.01 e in the median, and by about 0.3 e at most, in perchlorates, where our DFT code's match a calculation with all the electrons."}, "notes": ["Sites are numbered by element in the order of the structure's list, and are given only where an element's atoms differ by 0.05 e or more.", "A Bader charge is not an oxidation state: in a salt it's usually smaller, and in an alloy it also counts how the atoms share the space.", "Our own script averages the atoms' charges, and gives any maximum of the density on a bond between two like atoms of a non-metal or metalloid to those atoms.", "Electrons between the atoms, as in an electride, count as an atom's unless the density has a maximum there.", "The remaining notes are on the crystal's structure and ground state.", "r²SCAN puts the magnetic metals Cr, Fe and Co too low in energy beside many of their compounds, so one that has been made can seem unstable, most of all where that element is among its competing phases.", "r²SCAN can give a metal moments that are too large, or that the real one lacks, and can choose the wrong order."], "caution": "The crystal's structure or ground state is in some doubt; see the notes after the results.", "values": {"mean_charges_e": {"Ti": 1.34, "Cr": -0.84, "Rh": -1.47}, "charges_of_unlike_sites_e": {"Ti1": 1.45, "Ti2": 1.47, "Ti3": 1.17}, "mean_basin_volumes_Å3": {"Ti": 9.8, "Cr": 16.4, "Rh": 20.0}}, "structure": {"cell": {"a": 3.094, "c": 15.201}, "sites": [["Ti", "1a", 0, 0, 0], ["Ti", "2g", 0, 0, 0.201], ["Ti", "2g", 0, 0, 0.4053], ["Cr", "1d", 0.5, 0.5, 0.5], ["Rh", "2h", 0.5, 0.5, 0.1004], ["Rh", "2h", 0.5, 0.5, 0.2979]], "relaxed_in": "r²SCAN", "starting_structure": "a calculated one from the Alexandria database"}, "ground_state": {"method": "r²SCAN", "program": "our DFT code", "energy_above_hull_meV_per_atom": 35, "magnetic_order": "antiferromagnetic", "kind_of_order_is_decided_in_this_method": false}, "notes_on_the_results": {"notes": ["The remaining notes are on the crystal's structure and ground state.", "The magnetic order is undecided, since the lowest states are too close to rank with confidence."]}, "run_times": {"this_property": ["Our DFT code, r²SCAN single point with Bader charges (20 atoms, 338 k-points, spin-polarised): 2.0 min on 16 vCPUs (AMD EPYC)."]}}